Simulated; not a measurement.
{"formula": "Sr3Pt4Ge4", "space_group": "Immm", "property": "electric field gradients and quadrupole couplings", "method": {"name": "r²SCAN", "program": "dft", "known_error": "These runs use's own PAW data, which differ from the ground state's."}, "notes": ["The gradients are for atoms at rest. Vzz is the tensor's principal value of largest size. A coupling is the size of eQVzz/h, for the isotope's tabulated quadrupole moment Q (Stone, IAEA, INDC(NDS)-0833, 2021). A site's number counts its element's sites in the structure's order.", "Spin–orbit coupling is left out, which can move the gradients at and beside Pt. In our tests it moved some heavy elements' by next to nothing, and Bi's in Bi₂Se₃ by over half."], "caution": "Some of these results are doubtful; see the notes after them.", "values": {"sites": {"Sr1": {"Vzz_1e21_V_per_m2": 2.84, "asymmetry": 0.81, "isotope": "87Sr", "quadrupole_coupling_size_MHz": 20.9, "highest_NQR_line_MHz": 3.29}, "Sr2": {"Vzz_1e21_V_per_m2": -0.97, "asymmetry": 0.37, "isotope": "87Sr", "quadrupole_coupling_size_MHz": 7.12, "highest_NQR_line_MHz": 1.17}, "Pt1": {"Vzz_1e21_V_per_m2": 11.0, "asymmetry": 0.08, "Vzz_axis": "along c"}, "Pt2": {"Vzz_1e21_V_per_m2": 33.3, "asymmetry": 0.12, "Vzz_axis": "along b"}, "Ge1": {"Vzz_1e21_V_per_m2": -4.12, "asymmetry": 0.1, "isotope": "73Ge", "quadrupole_coupling_size_MHz": 19.5, "highest_NQR_line_MHz": 3.25}, "Ge2": {"Vzz_1e21_V_per_m2": -2.99, "asymmetry": 0.94, "isotope": "73Ge", "quadrupole_coupling_size_MHz": 14.2, "highest_NQR_line_MHz": 2.19}}}, "structure": {"cell": {"a": 4.341, "b": 4.462, "c": 24.833}, "sites": [["Sr", "2a", 0, 0, 0], ["Sr", "4j", 0.5, 0, 0.1461], ["Pt", "4i", 0, 0, 0.2471], ["Pt", "4j", 0.5, 0, 0.4011], ["Ge", "4i", 0, 0, 0.4503], ["Ge", "4j", 0.5, 0, 0.301]], "relaxed_in": "r²SCAN", "starting_structure": "a calculated one from the Open Quantum Materials Database"}, "ground_state": {"method": "r²SCAN", "program": "dft", "energy_above_hull_meV_per_atom": 36, "magnetic_order": "none"}, "notes_on_the_results": {"notes": ["By Löwdin's projections in the DFT code, Pt1's d orbitals hold 9.03 electrons, and dxy + dx²−y² − (dxz + dyz)/2 − dz² is −0.06, with z along the axis of Vzz; Pt2's d orbitals hold 9.07 electrons, and dxy + dx²−y² − (dxz + dyz)/2 − dz² is −0.14, with z along the axis of Vzz. These counts move charge from anions to cations, so they compare only between sites with like neighbours, and to about 0.03 electron. A positive imbalance makes Vzz more positive, but uneven p orbitals, which aren't counted, often outweigh it.", "The gradient at Pt1 and Pt2 is what is left of large parts that cancel.", "At Sr1, Sr2, Ge1 and Ge2, a coarser mesh of k-points may change the gradient by up to a quarter, or by 0.04 × 10²¹ V/m² where it is small.", "We haven't compared a gradient at Pt1 and Pt2 with measurement, so the known error doesn't cover it.", "Where the asymmetry is near 1, Vzz's sign and axis say little."]}, "run_times": {"this_property": ["r²SCAN single point with electric field gradients (11 atoms, 800 k-points): 1.8 min on 4 vCPUs (Intel Xeon).", "r²SCAN single point with electric field gradients on a coarser k-mesh as a check (11 atoms, 400 k-points): 78 s on 4 vCPUs (Intel Xeon).", "r²SCAN single point (11 atoms, 400 k-points): 55 s on 4 vCPUs (AMD EPYC).", "Together these used 16 vCPU-minutes."]}}